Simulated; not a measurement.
{"subject": "Segregation of Cl in place of Si to the coincidence interface of C54 TiSi2(001) with Ru(0001)", "series": ["Guests in place of Si at the coincidence interface of C54 TiSi2(001) with Ru(0001), in which the guest changes", "Cl in place of Si at the interfaces of TiSi2 (C54), in which the other material or the faces that meet changes"], "method": "Plane-wave PAW r²SCAN, at a cutoff of 450 eV, with no spin–orbit coupling, zero-point energy or entropy. The periodic cell has 132 sites and one guest for every 0.79 nm² of the interface, 9.5 Å from its images. Its size is fixed, and its second interface, whose atoms are held, is 14.9 Å away across the TiSi2. The learned potential PET-MAD proposed forms at the interface from 35 starts. r²SCAN relaxed 4 of those forms, mostly the likeliest to be lowest. The perfect crystal, in a cell of 96 sites, was searched likewise. Throughout, the perfect crystal included, the guest replaces one Si atom. It may prefer another sort of site, which isn't compared here. A guest beside a vacancy wasn't tried, and a large one may lie lower there. Nor was it tried on the sites of the Ru or inside that, where it may lie lower. Relaxations ran to 0.015 eV/Å, looser than the program's default, on 6 k-points with a Gaussian smearing of 0.25 eV. Each energy is a single point on 31 k-points, at a smearing of 0.15 eV, with a search for lower electronic states, extrapolated to no smearing. In those the program solves a few k-points and interpolates to the rest, which isn't its default, and the search's trials take a coarser mesh. The other cells' meshes are about as dense. The other methods are such single points on r²SCAN's lowest structures, scaled to their own volume of TiSi2: PBEsol (390 eV, lengths × 0.996) and RPBE (390 eV, lengths × 1.0114). Neighbours are an element's atoms up to 1.25 times as far as its nearest. A segregation energy is a form's energy less that of the guest's lowest form in the perfect crystal, so a negative one means that the interface binds it. Whether the guest would dissolve or precipitate isn't tested.", "known_errors": "In our tests on 6 cases at interfaces, twice the area moved the lowest segregation energy by 0.04 eV on average (8% of the mean size, and at most 0.11 eV), and the change in the work of separation by 0.07 eV on average (8% of the mean size, and at most 0.18 eV). Harder searches on other potentials found a form over 0.05 eV lower, in the bulk or at the interface, in none of 20 random cases, and on the faces in 4 of 20. None of those tests had a compound wire or SiO2. ", "lab_check": "Too few measurements could be compared to pass or fail our segregation energies at interfaces. Against the only one, a loosely measured enthalpy at Al's interface with Al₂O₃, r²SCAN bound the guest too weakly, by 57% of the measured size.", "clean_interface": {"method": "r²SCAN", "surface_cells_of_wire_and_partner": [1, 3], "angle_between_their_shortest_lattice_vectors_deg": 29.9, "wire_strain_percent": 0, "partner_principal_strains_percent": [2.0, 1.4], "wire_thickness_A": 14.9, "partner_thickness_A": 8.4, "wire_atoms_in_a_full_layer": 12, "wire_atoms_added_at_the_interface": 0, "wires_outer_layers": [{"atoms": 12, "spacing_from_the_partners_first_layer_A": 1.99}], "pairs_across_the_interface": {"Si-Ru": {"shortest_A": 2.45, "within_3.08_A": {"pairs_per_nm2": 30.5, "mean_A": 2.51}}, "Ti-Ru": {"shortest_A": 2.61, "within_3.67_A": {"pairs_per_nm2": 15.3, "mean_A": 2.63}}}, "work_of_separation_J_m2": 4.92, "work_of_parting_one_layer_within_the_wire_J_m2": 3.43, "found_by": "learned potentials' searches over translations and the number of the wire's formula units, with the lowest forms relaxed in r²SCAN. The orientation and termination were chosen, and the interface was kept sharp."}, "in_the_perfect_crystal": [{"form": "in place of Si", "r²SCAN": {"site_without_the_guest": {"neighbours": "5 Si at a mean 2.66 Å and 5 Ti at a mean 2.67 Å", "Voronoi_volume_A3": 13.9}, "guest_to_neighbours_A": {"Ti": [2.49, 2.5, 2.67, 2.68, 2.75], "Si": [2.79, 2.79, 2.79, 2.94, 2.94, 3.22, 3.22, 3.23, 3.24]}, "guest_Voronoi_volume_A3": 14.9, "largest_move_of_the_host_A": 0.28, "guest_Bader_charge_e": -0.83}}], "at_the_interface": [{"form": "in place of Si, 3.2 Å from the plane (the roomiest site)", "such_places_per_nm2": 5.09, "r²SCAN": {"site_without_the_guest": {"neighbours": "5 Si at a mean 2.69 Å and 5 Ti at a mean 2.66 Å", "Voronoi_volume_A3": 14.1}, "guest_to_neighbours_A": {"Ti": [2.45, 2.49, 2.66, 2.68, 2.77], "Si": [2.78, 2.78, 2.93, 2.94, 2.95, 3.21, 3.22, 3.32, 3.32]}, "guest_Voronoi_volume_A3": 15.1, "largest_move_of_the_host_A": 0.31, "guest_Bader_charge_e": -0.83, "segregation_energy_eV": -0.29}}, {"form": "in place of Si, 3.2 Å from the plane", "such_places_per_nm2": 5.09, "r²SCAN": {"site_without_the_guest": {"neighbours": "5 Ti at a mean 2.66 Å and 5 Si at a mean 2.68 Å", "Voronoi_volume_A3": 14.1}, "guest_to_neighbours_A": {"Ti": [2.46, 2.47, 2.66, 2.72, 2.72], "Si": [2.78, 2.81, 2.9, 2.91, 2.95, 3.19, 3.22, 3.28, 3.39]}, "guest_Voronoi_volume_A3": 15.0, "largest_move_of_the_host_A": 0.3, "guest_Bader_charge_e": -0.84, "segregation_energy_eV": -0.26}}, {"form": "in place of Si, 0.9 Å from the plane", "such_places_per_nm2": 5.09, "r²SCAN": {"site_without_the_guest": {"neighbours": "3 Ru at a mean 2.51 Å, 4 Ti at a mean 2.72 Å and 5 Si at a mean 2.82 Å", "Voronoi_volume_A3": 13.6}, "guest_off_that_site_A": 0.35, "guest_to_neighbours_A": {"Ti": [2.37, 2.55, 2.64, 2.74], "Si": [2.7, 2.82, 2.87, 3.02, 3.11, 3.21], "Ru": [2.73, 2.85, 3.01]}, "guest_Voronoi_volume_A3": 14.7, "largest_move_of_the_host_A": 0.28, "guest_Bader_charge_e": -0.78, "segregation_energy_eV": 0.88}}, {"form": "in place of Si, 0.9 Å from the plane (the tightest site)", "such_places_per_nm2": 5.09, "r²SCAN": {"site_without_the_guest": {"neighbours": "3 Ru at a mean 2.51 Å, 4 Ti at a mean 2.72 Å and 5 Si at a mean 2.82 Å", "Voronoi_volume_A3": 13.6}, "guest_off_that_site_A": 0.35, "guest_to_neighbours_A": {"Ti": [2.36, 2.59, 2.62, 2.73], "Si": [2.7, 2.84, 2.86, 2.97, 3.1, 3.17], "Ru": [2.75, 2.94, 2.94]}, "guest_Voronoi_volume_A3": 14.7, "largest_move_of_the_host_A": 0.32, "guest_Bader_charge_e": -0.78, "segregation_energy_eV": 0.89}}], "lowest_form": {"segregation_energy_eV": {"r²SCAN": -0.29, "PBEsol": -0.24, "RPBE": -0.28}, "agreement": "The methods agree on the sign. In r²SCAN, PBEsol and RPBE the interface binds the guest. They span 0.05 eV, or 17% of the largest."}, "cohesion": {"method": "The cell is parted between its two materials by 13 Å of vacuum, with a dipole correction, and relaxed. The change in the work of separation is the guest's energy on the faces less that in its lowest form at the interface (Rice and Wang's measure), so a positive one strengthens it and a negative one embrittles it. This is ideal brittle parting, with no plasticity, and it matters only as far as the guest gathers there. r²SCAN relaxed 5 of the potential's forms on the faces. The two materials stay joined at the cell's second interface.", "lab_check": "This sort missed its lab check, of the sign of a guest's effect on adhesion. With the guest in the lowest form that counted on either face, r²SCAN (in some cases r²SCAN+rVV10) had the right sign in 12 of 13 cases where it lowers a measured adhesion, and in 6 of 11 where it raises one (3 of 11 before we found values on oxides' faces unsound, and stopped counting them). With the guest kept on the wire's face those were 9 of 13 and 9 of 11. Most of the measurements are loose, and a bare face can be far more reactive than a real one.", "doubts": ["Some of these results are doubtful; see the notes after them."], "with_the_guest_on_the_face_of_the_wire": {"form": "1.3 Å beyond the outermost plane of the face of TiSi2, with one Si site left empty 1.7 Å away", "r²SCAN": {"site_without_the_guest": {"neighbours": "4 Si at a mean 2.68 Å and 4 Ti at a mean 2.71 Å"}, "guest_off_that_site_A": 1.66, "guest_to_neighbours_A": {"Ti": [2.55, 2.64], "Si": [3.18, 3.61, 3.66, 3.79, 3.8]}, "largest_move_of_the_host_A": 1.34, "guest_Bader_charge_e": -0.75, "change_in_work_function_eV": 0.41, "segregation_energy_eV": -2.92}, "change_in_work_of_separation_eV_per_guest": {"r²SCAN": -2.63, "PBEsol": -1.77, "RPBE": -2.62}, "at_this_coverage": {"r²SCAN": {"J_m2": -0.54, "percent_of_the_clean_work": -10.9}}, "agreement": "The methods agree on the sign. In r²SCAN, PBEsol and RPBE it lowers the work of this parting, which may not be the easiest. They span 0.86 eV, or 33% of the largest."}, "with_the_guest_on_the_face_of_the_other_material": "No form there counted, so there's no value, though that parting may be the easier one.", "notes_on_the_results": {"doubts": ["A form on the faces that relaxed about 0.3 eV lower isn't counted, since in it the guest and another defect lie apart.", "A form that counts on the faces moves three or more of the host's atoms by over 0.6 Å in this narrow cell, so its energy may depend on the coverage. ", "The clean TiSi2 parts more easily within itself, so this isn't where the joint would break, and its own atoms may also gain by staying on the other face."]}}, "structure": {"about": "The lowest form at the interface, relaxed in r²SCAN, in Å, from the guest outwards. The interface is normal to z.", "cell": [[9.515, 0.0, 0.0], [4.715, 8.265, 0.0], [-1.969, -2.081, 23.231]], "atoms": "Cl 0.00 0.00 0.00; Ti 0.01 1.36 2.04; Ti 1.23 -0.63 -2.08; Ti 0.08 -2.66 0.06; Ti -2.29 1.39 0.02; Ti 2.40 1.38 0.05; Si -1.25 0.88 -2.32; Si -2.41 -1.39 -0.01; Si 2.60 -1.35 0.00; Si 0.01 -1.63 2.44; Si 0.09 2.95 0.04; Si -1.18 -2.08 -2.13; Si 1.20 2.10 -2.13; Si -2.42 0.03 2.27; Si 2.40 0.02 2.30; Ti -3.50 -0.63 -2.13; Si 1.30 -3.36 -2.10; Ti -2.37 -2.73 2.09; Ti 2.38 -2.73 2.09; Ru -0.85 -0.08 4.13; Si -2.36 2.68 2.25; Ti -1.16 3.49 -2.13; Si 2.37 2.70 2.28; Si 3.66 0.77 -2.11; Ti -1.12 -0.65 -4.26; Si 1.28 0.75 -4.24; Ru 1.48 1.29 4.23; Si 3.62 -2.06 -2.13; Si -4.73 0.00 0.01; Si -0.03 -4.16 2.26; Si -2.38 4.11 0.01; Ru 1.56 -1.48 4.24; Si 2.40 4.11 0.01; Si 1.24 -2.03 -4.23; Si -1.15 2.17 -4.33; Ru -0.87 2.65 4.18; Ru -0.88 -2.90 4.29; Si -3.44 -3.37 -2.11; Ti 4.75 1.41 2.09; Ti -4.69 -2.73 0.05; Si -4.73 -1.41 2.27; Ti 3.62 3.49 -2.12; Ru -3.23 -1.48 4.20; Ru -3.27 1.28 4.24; Si -1.07 -3.39 -4.25; Si -3.48 0.76 -4.25; Si 4.82 2.82 0.02; Ti 3.64 -0.64 -4.25; Ti 1.24 3.49 -4.25; Ru 3.91 -0.08 4.18; Si -3.52 -2.04 -4.25; Si 3.58 2.09 -4.25; Ru 1.54 -4.22 4.15; Ru 3.88 2.65 4.22; Ru -0.10 1.28 6.31; Ru -0.08 -1.47 6.34; Si 0.12 -1.32 -6.38; Ti 0.07 1.41 -6.39; Si 5.92 2.10 -2.11; Si -4.76 -4.09 2.29; Ru -3.21 -4.21 4.18; Ru 2.30 -0.07 6.35; Ru -2.45 -0.09 6.34; Si -2.35 0.03 -6.39; Si 2.40 0.02 -6.38; Ru 2.28 2.66 6.34; Ru -2.47 2.66 6.33; Ti -2.30 -2.72 -6.37; Ru 2.31 -2.85 6.33; Ti 2.46 -2.71 -6.37; Si -2.31 2.82 -6.40; Ru -2.47 -2.84 6.34; Si 2.48 2.81 -6.38; Ru -5.63 -2.85 4.25; Si 0.00 4.16 -6.39; Ru -0.04 -4.24 6.36; Ru 4.67 1.28 6.32; Si -5.83 -3.38 -4.26; Si -4.64 -1.31 -6.38; Ru -4.83 -1.47 6.35; Ti 4.82 1.42 -6.38; Ti 5.99 3.50 -4.25; Ru -0.87 -0.08 8.40; Si 0.01 0.03 -8.51; Ru 1.48 1.29 8.43; Ru 1.51 -1.47 8.41; Ru -0.89 2.66 8.40; Si -2.26 -1.34 -8.51; Ru -0.87 -2.85 8.43; Si 0.10 2.80 -8.51; Ti 0.08 -2.72 -8.54; Ti -2.32 1.42 -8.54; Si 2.50 -1.33 -8.51; Si 4.76 4.15 -6.39; Ti 2.44 1.42 -8.54; Ru -4.81 -4.23 6.34; Ru -3.27 1.29 8.43; Ru -3.24 -1.46 8.41; Ru 3.89 -0.09 8.41; Ru 1.54 -4.22 8.41; Ru 3.87 2.66 8.41; Si 4.77 0.03 -8.50; Si 2.37 4.17 -8.50; Ru -3.23 -4.22 8.41; Ti -4.68 -2.71 -8.54; Si 4.86 2.80 -8.51; Ru -5.62 -2.85 8.43; Ru -0.09 -1.47 10.50; Ru -0.08 1.30 10.58; Ti 1.21 -0.74 -10.58; Ru 2.30 -0.07 10.54; Ru -2.46 -0.07 10.54; Si -1.22 0.69 -10.76; Si 1.19 1.99 -10.75; Si -1.16 -2.15 -10.75; Ru 2.27 2.66 10.50; Ru -2.49 2.66 10.50; Ti -1.19 3.39 -10.58; Ti -3.55 -0.74 -10.58; Ru 2.32 -2.83 10.58; Ru -2.44 -2.83 10.58; Si 3.54 0.69 -10.76; Ru -0.06 -4.20 10.54; Si 3.59 -2.15 -10.75; Ru 4.68 1.30 10.58; Ru -4.84 -1.47 10.50; Ti 3.56 3.39 -10.58; Si 1.14 4.82 -10.76; Si 7.13 4.17 -8.51; Ru -4.82 -4.20 10.54; Si 5.95 1.99 -10.75; Si 5.89 4.82 -10.76"}, "run_times": ["relaxations with the learned potential PET-MAD, which propose the guest's sites, 3 runs (96 to 132 atoms): 51 to 213 s each on 16 vCPUs (AMD EPYC, Intel Xeon).", "r²SCAN relaxation, 19 runs (96 to 132 atoms): 79 to 2,247 s each on 8 vCPUs (AMD EPYC, Intel Xeon).", "r²SCAN single point, with a search for lower electronic states, in the DFT code, 2 runs (96 atoms): 330 to 1,186 s each on 8 vCPUs (AMD EPYC, Intel Xeon).", "PBEsol stresses of the perfect crystal, for its lattice, in the DFT code (6 atoms): 76 s on 16 vCPUs (AMD EPYC).", "PBEsol single point, with a search for lower electronic states, in the DFT code, 2 runs (96 atoms): 146 to 151 s each on 8 vCPUs (AMD EPYC).", "RPBE stresses of the perfect crystal, for its lattice, in the DFT code (6 atoms): 59 s on 16 vCPUs (AMD EPYC).", "RPBE single point, with a search for lower electronic states, in the DFT code, 2 runs (96 atoms): 175 to 177 s each on 8 vCPUs (AMD EPYC, Intel Xeon).", "r²SCAN single point, with a search for lower electronic states, in the DFT code, 5 runs (132 atoms): 489 to 1,795 s each on 16 vCPUs (AMD EPYC, Intel Xeon).", "PBEsol single point, with a search for lower electronic states, in the DFT code (132 atoms): 591 s on 16 vCPUs (Intel Xeon).", "PBEsol single point, with a search for lower electronic states, in the DFT code, 2 runs (132 atoms): 19 to 26 s each on one H200.", "RPBE single point, with a search for lower electronic states, in the DFT code (132 atoms): 205 s on 16 vCPUs (AMD EPYC).", "RPBE single point, with a search for lower electronic states, in the DFT code, 2 runs (132 atoms): 17 to 23 s each on one H200.", "r²SCAN single point, with a search for lower electronic states, in the DFT code (132 atoms): 56 s on one H200.", "r²SCAN single point, with a search for lower electronic states, in the DFT code, 3 runs (132 atoms): 57 to 69 s each on one H100.", "PBEsol single point, with a search for lower electronic states, in the DFT code, 2 runs (132 atoms): 28 to 30 s each on one H100.", "RPBE single point, with a search for lower electronic states, in the DFT code, 2 runs (132 atoms): 34 to 38 s each on one H100."]}